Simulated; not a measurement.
{"formula": "Ce7BBr12", "space_group": "R-3", "property": "electric field gradients and quadrupole couplings", "method": {"name": "r²SCAN+U (U = 1 eV on Ce)", "program": "dft", "known_error": "In our tests on 74 crystals, none a known magnet or with a U, 83 quadrupole couplings lay typically 10% from the measured ones, but small ones can be far off, and in four salts with nearly degenerate d orbitals Fe's Mössbauer splittings were mostly 1.6 to 3 times too large."}, "notes": ["The gradients are for atoms at rest. Vzz is the tensor's principal value of largest size. A coupling is the size of eQVzz/h, for the isotope's tabulated quadrupole moment Q (Stone, IAEA, INDC(NDS)-0833, 2021). A site's number counts its element's sites in the structure's order.", "Spin–orbit coupling is left out, which can move the gradients at and beside Ce. In our tests it moved some heavy elements' by next to nothing, and Bi's in Bi₂Se₃ by over half.", "The gradients are those of the magnetic state, whose order, uneven filling of the orbitals or slight distortion can give a site a gradient or an asymmetry that the structure's symmetry forbids. Where it makes a site's atoms differ, the largest is given. An NQR line leaves out the hyperfine field of that order, which would split it.", "The remaining notes are on the crystal's structure and ground state.", "In our tests on UO₂, CeO₂ and CeF₃, the gap in r²SCAN+U was about 1 to 3 eV too narrow (against the measured gaps in Chen and Kaltsoyannis, J. Phys. Chem. C 126, 11426, 2022; Lukens et al., Chemical Science, 2023; and Itoh et al., Journal of Luminescence, 2009).", "r²SCAN+U can choose the wrong magnetic order, or give one to a crystal that really has none."], "caution": "Some of these results are doubtful; see the notes after them.", "structure": {"cell": {"a": 15.163, "c": 10.366}, "sites": [["Ce", "3a", 0, 0, 0], ["Ce", "18f", 0.0419, 0.1619, 0.3507], ["B", "3b", 0, 0, 0.5], ["Br", "18f", 0.0212, 0.5847, 0.1615], ["Br", "18f", 0.0484, 0.1832, 0.8366]], "relaxed_in": "r²SCAN+U (U = 1 eV on Ce)", "starting_structure": "a calculated one from the Alexandria database"}, "values": {"sites": {"Ce1": {"Vzz_1e21_V_per_m2": null}, "Ce2": {"Vzz_1e21_V_per_m2": null}, "B": {"Vzz_1e21_V_per_m2": 0.018, "asymmetry": 0.12, "isotope": "11B", "quadrupole_coupling_size_MHz": 0.018, "highest_NQR_line_MHz": 0.009}, "Br1": {"Vzz_1e21_V_per_m2": -9.68, "asymmetry": 0.92, "Vzz_axis": "at 88° to its shortest bond (to Ce)", "isotope": "79Br", "quadrupole_coupling_size_MHz": 72.3, "highest_NQR_line_MHz": 40.9}, "Br2": {"Vzz_1e21_V_per_m2": -1.56, "asymmetry": 0.63, "Vzz_axis": "at 87° to its shortest bond (to Ce)", "isotope": "79Br", "quadrupole_coupling_size_MHz": 11.7, "highest_NQR_line_MHz": 6.21}}}, "ground_state": {"method": "r²SCAN+U", "program": "dft", "energy_above_hull_meV_per_atom": 0, "magnetic_order": "antiferromagnetic"}, "notes_on_the_results": {"notes": ["In 10²¹ V/m², Vzz comes out as +2.73 (asymmetry 0.01) at Ce1 and −6.92 (asymmetry 0.36) at Ce2. That isn't given as a value, since the f shell may be partly filled, and this calculation can't be relied on for which of its orbitals are filled.", "By Löwdin's projections, Br1's p orbital along the axis of Vzz holds 1.88 electrons, and the two across it 1.76 each on average; Br2's p orbital along the axis of Vzz holds 1.80 electrons, and the two across it 1.78 each on average. These counts move charge from anions to cations, so they compare only between sites with like neighbours, and to about 0.03 electron. In our tests an imbalance of under 0.2 electron followed the gradient poorly.", "Where the asymmetry is near 1, Vzz's sign and axis say little.", "The remaining notes are on the crystal's structure and ground state.", "The electrons with a U may settle in several states, and this is the lowest that a search found in this cell."]}, "run_times": {"this_property": ["r²SCAN+U single point with electric field gradients, with its SCF unconverged (40 atoms, 80 k-points, spin-polarised): 19 min on 32 vCPUs (AMD EPYC).", "r²SCAN+U single point with electric field gradients (40 atoms, 80 k-points, spin-polarised): 13 min on 32 vCPUs (AMD EPYC).", "r²SCAN+U single point, with its SCF unconverged (40 atoms, 80 k-points, spin-polarised): 35 min on 32 vCPUs (Intel Xeon).", "r²SCAN+U single point (40 atoms, 80 k-points, spin-polarised): 1.7 h on 32 vCPUs (Intel Xeon).", "Together these used 91 vCPU-hours."]}}